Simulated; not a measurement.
{"formula": "GaP", "space_group": "P6_3mc", "property": "refractive index and optical absorption", "method": {"name": "r²SCAN by independent particles, moved to HSE06's gap, without excitons, local fields, phonons or spin–orbit coupling", "program": "dft", "known_error": "In our tests on 54 crystals with direct gaps over 1.2 eV, it missed the refractive index measured below the gap by 3% on average, while Abbe numbers were about a quarter too high, and absorption near the edge was often only half the measured."}, "notes": ["The onsets share the error of HSE06's gap. In our tests on 150 semiconductors to which it gave 1 to 4 eV, HSE06 missed the measured gap by 0.3 eV on average, and was up to about 1 eV too narrow in ionic ones.", "The remaining notes are on the crystal's structure and ground state.", "The gap in r²SCAN is typically 20 to 30% too narrow, by our tests."], "structure": {"cell": {"a": 3.843, "c": 6.334}, "sites": [["Ga", "2b", "1/3", "2/3", 0], ["P", "2b", "1/3", "2/3", 0.3739]], "relaxed_in": "r²SCAN", "starting_structure": "a calculated one from the Open Quantum Materials Database"}, "values": {"refractive_index_at_long_wavelengths": 2.95, "electronic_permittivity": 8.72, "refractive_index_at_589_nm": 3.21, "refractive_index_at_589_nm_by_polarisation": {"across c": 3.18, "along c": 3.25}, "birefringence_at_long_wavelengths": 0.049, "birefringence_at_589_nm": 0.066, "abbe_number": null, "onset_of_direct_absorption_at_1_per_μm_eV": 2.9, "onset_above_band_gap_eV": 0.73, "onset_of_direct_absorption_at_10_per_μm_eV": 3.51, "direct_absorption_at_589_nm_per_μm": 0, "efficiency_of_an_ideal_solar_cell_0.5_μm_thick_by_direct_absorption_percent": 4.5}, "measured": ["Measured on GaP (F-43m): electronic permittivity 9.1 (optical dielectric constant).", "Measured on GaP (F-43m): electronic permittivity 9.11.", "Measured on GaP (zincblende, F-43m): electronic permittivity 9.11 (300 K, derived from refractive index data).", "Measured on GaP (F-43m): refractive index 3.31 (typical value).", "Measured on GaP (sphalerite, F-43m): refractive index 3.37.", "Measured on GaP (zincblende, F-43m): refractive index 3.452 (300 K).", "Measured on GaP (zincblende, F-43m): refractive index 3.36 (300 K).", "Measured on GaP (F-43m): refractive index 3.32.", "Measured on GaP (zincblende, F-43m): refractive index 3.452 (about 540-590 nm where possible).", "Measured on GaP (zincblende, F-43m): refractive index 3.32 (at 299792 nm, at 1 THz).", "Measured on GaP (F-43m): refractive index 3.45 (at 560 nm)."], "ground_state": {"method": "r²SCAN", "program": "dft", "energy_above_hull_meV_per_atom": 10, "magnetic_order": "none"}, "notes_on_the_results": {"notes": ["Every transition is moved up by 0.44 eV, which makes the least direct gap 2.17 eV, as in HSE06. That is also its band gap.", "The transition across r²SCAN's least direct gap, at Γ, is forbidden or nearly so: its Kane energy 2|p|²/m is under 0.01 eV. The first transition at that point whose mean Kane energy is 1 eV or more lies 0.64 eV higher.", "Direct absorption that is under 1 per μm, but can still matter in a thick piece, begins at the least direct gap of 2.17 eV.", "Some polarisation reaches 1 per μm at 2.85 eV, and at 3.01 eV all of them do, a spread of 0.16 eV. By axis, it is first reached at 2.85 eV across c and 3.01 eV along c.", "Up to 9 eV, the mean ε₂, smoothed, has peaks of 28 at 4.9 eV and 19 at 5.9 eV.", "The mean index rises by 0.2241 from 656 to 486 nm, for an Abbe number of 9.9, which doesn't count, since the crystal absorbs at or near those wavelengths.", "Sunlight (AM1.5G) offers 11.2 mA/cm² above the band gap of 2.17 eV, of which a film 500 nm thick on a mirror, with no reflection at its front, absorbs 2.6. With only the radiative loss of a perfect absorber with that gap, a film's efficiency would be 4.5%.", "The remaining notes are on the crystal's structure and ground state.", "The crystal lies 10 meV per atom above another structure of this formula, a measured one (COD 9008846) in space group F-43m."]}, "run_times": {"this_property": ["HSE06 single point with band energies (4 atoms, 144 k-points, bands at 2 k-points): 23 s on 16 vCPUs (AMD EPYC).", "r²SCAN single point with independent-particle optics, 2 runs (4 atoms, 320 k-points): 5 s (1 k-point for the optics, 8 empty bands) and 32 s (17 empty bands) on 4 vCPUs (Intel Xeon).", "Together these used 8.6 vCPU-minutes."]}}